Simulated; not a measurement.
{"formula": "C4H12ORe", "space_group": "C2/c", "property": "orbital make-up of the electronic states", "method": {"name": "r²SCAN+rVV10, with Löwdin's projections of the states", "program": "our DFT code", "known_error": "In our tests on 61 crystals, our DFT code and VASP agreed within 0.05 eV on a centre and 1 point on a share nine times in ten, but another choice of orbitals often changes a share by 10 to 60% of itself, and typically moves a centre by 0.1 eV, or by 0.3 for an early metal's d and 0.7 for a metal's p."}, "notes": ["Our DFT code projects the states on free atoms' orbitals, made orthogonal by Löwdin's method, and our own script averages over energy, so counts and shares are approximate.", "A shell's centre is the mean energy of the middle 80% of its filled states, over all its element's atoms, and its marks are the means around their 10% and 90% points. Its count includes its share of the bonds, so a formally empty shell has one too.", "Energies are from the valence-band top, and states are counted down to −12 eV. A shell may have gaps between its marks, so its centre is a mean and needn't be a level. Weight in a distant band can pull a mark far out, and the centre too.", "The shares of the highest filled and the lowest empty state are means over any states that are degenerate with them. Those within 0.3 eV can differ, since a flatter band nearby can outweigh that state.", "The rest of the states lies in shells that aren't named, such as most elements' outer s, or in no orbital, as between the atoms. Most metals' empty p shells aren't projected on, so their neighbours' counts and shares take in part of that weight.", "These states are calculated without spin–orbit coupling, which would split Re 5d.", "The remaining notes are on the crystal's structure and ground state.", "Without a U, the gap in r²SCAN+rVV10 of a compound with moments on an open d shell can be several times too narrow.", "The magnetic orders were compared without spin–orbit coupling, which is strong on Re, and can change which is lowest.", "r²SCAN+rVV10 can choose the wrong magnetic order, or give one to a crystal that really has none."], "caution": "Some of these results are doubtful; see the notes after them.", "structure": {"cell": {"a": 10.712, "b": 5.43, "c": 10.634, "beta": 90.44}, "sites": [["Re", "4e", 0, 0.1058, 0.25], ["H", "8f", 0.0442, 0.2237, 0.4942], ["H", "8f", 0.1007, 0.4573, 0.3929], ["H", "8f", 0.1387, 0.4555, 0.1462], ["H", "8f", 0.1613, 0.1769, 0.0625], ["H", "8f", 0.188, 0.1825, 0.4127], ["H", "8f", 0.242, 0.2273, 0.2078], ["C", "8f", 0.0937, 0.2583, 0.4065], ["C", "8f", 0.1547, 0.2576, 0.1564], ["O", "4e", 0, 0.7937, 0.25]], "relaxed_in": "r²SCAN+rVV10", "starting_structure": "a measured one from the Crystallography Open Database"}, "values": {"filled_shells": {"Re 5d": {"electrons_per_atom": 4.7, "centre_eV": -3.2, "lower_mark_eV": -6.4, "upper_mark_eV": -0.1}, "H 1s": {"electrons_per_atom": 0.7, "centre_eV": -5.68, "lower_mark_eV": -11.7, "upper_mark_eV": -2.8}, "C 2p": {"electrons_per_atom": 3.6, "centre_eV": -3.58, "lower_mark_eV": -5.4, "upper_mark_eV": -1.0}, "O 2p": {"electrons_per_atom": 4.6, "centre_eV": -3.78, "lower_mark_eV": -5.2, "upper_mark_eV": -1.2}}, "shares_within_0.3_eV_of_the_valence_band_top_percent": {"Re 5d": 81, "H 1s": 12, "C 2p": 6, "O 2p": 1}, "shares_within_0.3_eV_of_the_conduction_band_bottom_percent": {"Re 5d": 87, "H 1s": 10, "C 2p": 2, "the rest": 1}, "shares_of_the_highest_filled_state_percent": {"Re 5d": 79, "H 1s": 11, "C 2p": 8, "O 2p": 1, "the rest": 1}, "shares_of_the_lowest_empty_state_percent": {"Re 5d": 85, "H 1s": 11, "C 2p": 2, "the rest": 2}}, "ground_state": {"method": "r²SCAN+rVV10", "program": "our DFT code", "energy_above_hull_meV_per_atom": 215, "magnetic_order": "antiferromagnetic"}, "notes_on_the_results": {"notes": ["What a shell has below the lowest energy that is counted, as in the 2s bands of N, O and F, is left out, so its count can be short. That limit may run through a band here, so the marks and centres of H 1s may depend on it.", "The remaining notes are on the crystal's structure and ground state.", "Its volume ends 6% smaller than in the measured structure from which it began. The calculation leaves out thermal and zero-point expansion."]}, "run_times": {"this_property": ["Our DFT code, r²SCAN+rVV10 single point with density of states (72 atoms, 45 k-points, 360-point k-mesh for the density of states, spin-polarised): 4.1 min on 16 vCPUs (AMD EPYC)."]}}